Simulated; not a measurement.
{"formula": "AgGaAl4S8", "space_group": "P-42m", "property": "band gap under pressure", "method": {"name": "r²SCAN, from cells of slightly less and more volume with the shape and atoms relaxed, at 0 K", "program": "dft", "known_error": "In our tests of r²SCAN on nine mostly stiff crystals without moments, the gap's dE/d ln V was on average 1.0 eV from the measured one and its dE/dP 7 meV per GPa, though a soft crystal's error per GPa can be many times that."}, "notes": ["The remaining notes are on the crystal's structure and ground state.", "r²SCAN puts Cu's and Ag's filled d levels too high, so such a compound's gap is typically 0.6 to 1.1 eV too narrow, and can close."], "caution": "Some of these results are doubtful; see the notes after them.", "structure": {"cell": {"a": 5.198, "c": 11.251}, "sites": [["Ag", "1a", 0, 0, 0], ["Ga", "1b", 0.5, 0.5, 0.5], ["Al", "4m", 0, 0.5, 0.2605], ["S", "4n", 0.2408, 0.2408, 0.3871], ["S", "4n", 0.2595, 0.2595, 0.8501]], "relaxed_in": "r²SCAN", "starting_structure": "a calculated one, made by putting other elements into a structure from the Materials Project or the Crystallography Open Database and relaxing it with the learned potential PET-OMat"}, "values": {"gap_slope_with_pressure_meV_per_GPa": null, "gap_slope_with_log_volume_eV": null, "least_direct_gap_slope_with_log_volume_eV": 2.39, "hydrostatic_bulk_modulus_GPa": 42.9}, "ground_state": {"method": "r²SCAN", "program": "dft", "energy_above_hull_meV_per_atom": 16, "band_gap_eV": 2.32, "magnetic_order": "none"}, "notes_on_the_results": {"notes": ["With 2% less and more volume (steps of 0.02 in ln V), and the shape and atoms relaxed, the pressure changes by +0.88 and −0.83 GPa, which is a bulk modulus of 42.9 GPa. Each 1% of volume changes a by 0.23% and c by 0.55%.", "The r²SCAN gap changes by −48 meV when squeezed and by +33 meV when stretched. Those make no single slope. The squeezed side alone gives a dE/d ln V of 2.38 eV and the stretched side 1.67, and neither counts as a result.", "The least direct gap changes by −49 meV when squeezed and by +46 meV when stretched, so its dE/d ln V is 2.39 eV and its dE/dP is −55.7 meV per GPa."]}, "run_times": {"this_property": ["r²SCAN relaxation in a fixed cell, 7 runs (14 atoms, 128 k-points): from 9 s (1 step) to 19 s (4 steps) on 16 vCPUs (AMD EPYC), summing to 1.8 min.", "r²SCAN single point with band energies, 3 runs (14 atoms, 32 k-points, bands at 15 k-points): 13 s each on 4 vCPUs (AMD EPYC), summing to 39 s.", "Together these used 31 vCPU-minutes."]}}